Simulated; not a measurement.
{"formula": "YPt2Zn9", "space_group": "I4_1/amd", "property": "optical response and colour of a metal", "method": {"name": "r²SCAN", "program": "dft", "known_error": "In our tests on 21 metals, its reflectance near 633 nm missed the measured one by 4 percentage points in the median, but by 19 to 28 in copper, TiN and AuAl₂, and in an earlier test by 38 in VN."}, "notes": ["The spectrum is that of independent particles, without local fields or spin–orbit coupling. The free electrons' damping isn't calculated, but taken as 0.1 eV. The transitions between bands are smeared by 0.1 eV, and their lifetimes, which would smooth peaks and dips, are left out.", "A reflectance is a flat surface's at normal incidence, and the colour is that of its mirror reflection in daylight. They and ε are means over polarisations. The film is free-standing and has that mean ε, and the sunlight is AM1.5G. The sphere is far smaller than the wavelength, and a value for a range is a mean over photon energy.", "The lowest plasmon is taken as the first energy at which ε₁ rises through zero with an ε₂ under 2, or under 5 if that zero is sharp. The strongest peak of energy loss can lie far higher. Over 8 eV ε₁ often grazes zero, so the plasmon can be many eV wide, and another zero could have counted. Its energy hasn't been tested against measurement."], "values": {"unscreened_plasma_energy_of_free_electrons_eV": 3.29, "least_unscreened_plasma_energy_over_polarisations_eV": 3.04, "polarisation_of_plasmon_and_onset": "across c", "lowest_plasmon_eV": 12.91, "interband_onset_eV": null, "reflectance_percent": {"450 nm": 57, "550 nm": 60, "633 nm": 64, "650 nm": 64}, "permittivity_at_633_nm": {"ε1": -8.3, "ε2": 24}, "interband_ε2": {"0.5 eV": 143, "0.75 eV": 68, "1 eV": 43, "1.25 eV": 32, "1.5 eV": 29, "2 eV": 23, "3 eV": 14, "5 eV": 5.5}, "plasmonic_quality_−ε1/ε2_at_633_nm": 0.35, "colour_CIELAB": {"L*": 82, "a*": 2, "b*": 4, "C*": 4}, "sunlight_absorbed_by_an_opaque_piece_percent": 34, "daylight_through_a_10_nm_film_percent": 22, "width_of_hyperbolic_range_eV": 0.0, "absorption_of_a_small_sphere_in_water_um2_per_um3": {"400 to 700 nm": 15, "700 to 1350 nm": 4.2}, "mean_interband_ε2_from_800_to_2500_nm": 54}, "structure": {"origin_choice": 2, "cell": {"a": 10.449, "c": 6.845}, "sites": [["Y", "4a", 0, 0.75, 0.125], ["Pt", "8d", 0, 0, 0.5], ["Zn", "4b", 0, 0.25, 0.375], ["Zn", "32i", 0.121, 0.0428, 0.1755]], "relaxed_in": "r²SCAN", "starting_structure": "a calculated one from the Alexandria database"}, "ground_state": {"method": "r²SCAN", "program": "dft", "energy_above_hull_meV_per_atom": 22, "magnetic_order": "none"}, "notes_on_the_results": {"notes": ["The free electrons' plasma energy is 3.29 eV (3.4 across c and 3.0 along c). The plasmon is given for light polarised across c, where the crystal conducts best. With the transitions between bands, the lowest plasmon lies at 12.91 eV, where that polarisation's ε₁ rises through zero and ε₂, with the free electrons' part, is 1.2.", "For light polarised across c, the ε₂ of the transitions between bands is already over 1 at 0.3 eV, the lowest energy that is looked at, so no onset is given. A clear window, in which it stays under 1 just above the plasmon, is looked for only where the plasmon lies under 5 eV.", "The absorption of a small sphere of it in water has no strong, clear peak between 0.5 and 5 eV, but rises to 99 μm² per μm³ by 5 eV. The sphere's plasmon needs ε₁ near −3.5 and a small ε₂."]}, "run_times": {"this_property": ["r²SCAN single point with independent-particle optics (24 atoms, 180 k-points, 90-point k-mesh for the optics, 299 bands, k·p interpolation between the k-points): 1.8 min on 16 vCPUs (Intel Xeon)."]}}